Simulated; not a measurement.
{"formula": "CuMnO2", "space_group": "C2/m", "property": "relaxed structure and ground state", "method": {"name": "PBEsol", "program": "VASP 6.6.1", "in_general": "The crystal is relaxed with density functional theory in VASP, a plane-wave PAW code, using PBEsol, a GGA functional, with spin. DFT starts from a learned potential's guess (PET-MAD or PET-OMat) where that lies near the starting structure, and from the starting structure too where the guess goes far. A few collinear magnetic orders are tried wherever a moment survives, and the relaxation keeps the starting symmetry unless such an order lowers it. All this is at 0 K, for perfectly ordered crystals, without zero-point energy, spin–orbit coupling, a Hubbard U or long-range dispersion forces. VASP gives the energies, forces and stresses, and our own optimiser moves the atoms and the cell, with the stress corrected for the finite cutoff."}, "structure": {"cell": {"a": 5.517, "b": 2.842, "c": 5.864, "beta": 103.68}, "sites": [["Cu", "2a", 0, 0, 0], ["Mn", "2d", 0, 0.5, 0.5], ["O", "4i", 0.0935, 0, 0.3196]], "relaxed_in": "PBEsol", "starting_structure": "a calculated one from the Materials Project", "before_relaxation": {"space_group": "C2/m", "cell": {"a": 5.575, "b": 2.893, "c": 5.875, "beta": 103.97}, "sites": [["Cu", "2a", 0, 0, 0], ["Mn", "2d", 0, 0.5, 0.5], ["O", "4i", 0.095, 0, 0.32]]}}, "values": {"volume_Å3_per_atom": 11.17, "density_g_per_cm3": 5.59, "formation_energy_eV_per_atom": -1.198, "band_gap_eV": 0.46, "least_direct_gap_eV": 0.7, "magnetic_order": "antiferromagnetic", "net_spin_moment_μB_per_formula_unit": 0.0, "largest_atomic_spin_moment_μB": 3.04}, "notes_on_the_results": {"notes": ["Relaxed CuMnO₂: space group C2/m, 4 atoms in the primitive cell, 11.17 Å³ per atom, 5.59 g/cm³", "Neighbours: Cu has 2 O at 1.82 Å (180° apart) and 2 Cu at 2.84 Å. Mn has 6 O (4 at 1.91 and 2 at 2.24 Å) [MnO₆ octahedron, uneven bonds, angles 84 to 96°]. O has 1 Cu at 1.82 Å and 3 Mn (2 at 1.91 and 1 at 2.24 Å). The shortest Mn–Mn distance is 2.84 Å and Cu–Mn 3.26 Å.", "Formation energy: −1.198 eV per atom, from fcc Cu (space group Fm-3m), α-Mn (space group I-43m, taken as ferrimagnetic, unlike the real metal) and O₂ molecules.", "Magnetism: antiferromagnetic, with no net moment. Spins are opposed in all of the Mn–Mn pairs at 2.84 Å and in half at 3.10 Å. The spins form alternating (110) layers, 2.5 Å apart. The moments within atomic spheres, whose radii are about 0.4 of each atom's shortest bond and so grow with it, are Mn ±3.04, O ±0.04 μB.", "This is the lowest state found from 12 collinear starts. On the structure relaxed from parallel spins, rougher runs with fewer k-points give the states these energies in meV per Mn, by the share of Mn–Mn pairs that are opposed: this order (all at 2.87 Å, half at 3.13 Å, all at 5.55 Å and none at 5.84 Å), −98; all at 2.87 Å, half at 3.13 Å, all at 5.55 Å and all at 5.84 Å, −96; all at 2.87 Å, half at 3.13 Å, none at 5.55 Å and none at 5.84 Å, −94; all at 2.87 Å, half at 3.13 Å, none at 5.55 Å and all at 5.84 Å, −91; parallel, 0. With each relaxed and with the full k-points, this state lies 107 meV per Mn below parallel spins. The list leaves out further states, from −39 up. In the list, the state at 0 is a metal.", "This order strains the crystal by up to 0.6%, which is averaged out in the structure above.", "Band gap (PBEsol): 0.46 eV, indirect. The least direct gap is 0.70 eV. That is in the zone of the magnetic cell, which is twice as large as the crystal's primitive cell and folds its bands."]}, "run_times": {"this_calculation": ["VASP, PBEsol single point, 18 runs (spin-polarised): from 9 s (4 atoms, 120 k-points, light settings) to 2.1 min (8 atoms, 240 k-points) on 16 vCPUs, summing to 12 min.", "VASP, PBEsol single point, 3 runs (16 atoms, spin-polarised, light settings): from 1.7 min (96 k-points) to 2.8 min (98 k-points) on 32 vCPUs, summing to 6.3 min.", "The learned potential PET-OMat, finite-difference Hessian to precondition DFT's relaxation, 3 runs: from 8 s to 9 s (both of those: 4 atoms) on 4 vCPUs (AMD EPYC), summing to 25 s.", "VASP, PBEsol relaxation, 3 runs (spin-polarised): from 2.1 min (4 atoms, 400 k-points, 4 steps) to 8.8 min (4 atoms, 2,400 k-points, 3 steps) on 16 vCPUs, summing to 17 min.", "VASP, PBEsol single point with band energies (8 atoms, 240 k-points, bands at 813 k-points, spin-polarised): 4.0 min on 16 vCPUs (AMD EPYC).", "Together these used 12 vCPU-hours."]}}